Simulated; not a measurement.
{"formula": "Sc2Fe3Si", "space_group": "P6_3/mmc", "property": "phonon spectrum", "method": {"name": "harmonic phonons by finite displacements in r²SCAN", "program": "The DFT code for the forces and phonopy 4.13 for the interpolation, with our own scripts for the force constants and sums", "known_error": "In our tests on crystals that r²SCAN makes magnetic metals, the highest optical frequency at Γ, without any longitudinal shift, was typically 4% from the measured one and at worst 19% (12 crystals), but it gave a stable ferromagnet (hcp Co) a large imaginary mode in two programs."}, "notes": ["The force constants are from frozen waves at 8 distinct wavevectors, on a superlattice that is at least 16 Å across.", "The electrons are smeared by 0.15 eV, which weakens any anomaly that comes from the Fermi surface.", "The sums over the modes are given whether or not the crystal survives to each temperature, and leave out anharmonicity, thermal expansion, the electrons' part and the spins' part.", "The k-points can move a metal's low modes far: in our tests a denser mesh raised one by half in one metal, and made a large imaginary one real in another.", "An instability that the Fermi surface causes between the calculated wavevectors could be missed, as could a weak one to a uniform strain.", "The Debye temperature is that of a Debye spectrum with the same mean frequency, and can lie far from the usual one, which rests on the sound waves.", "The dispersion's lines are in the reciprocal axes of the conventional cell, and run from Γ up to the wave that doubles the primitive cell. A point with * is interpolated, which is least sure for the lowest branches, and can make a real mode imaginary.", "The remaining notes are on the crystal's structure and ground state.", "r²SCAN can give a metal moments that are too large, or that the real one lacks, and can choose the wrong order."], "caution": "Some of these results are doubtful; see the notes after them.", "structure": {"cell": {"a": 4.994, "c": 8.051}, "sites": [["Sc", "4f", "1/3", "2/3", 0.0607], ["Fe", "6h", 0.8297, 0.6594, 0.25], ["Si", "2a", 0, 0, 0]], "relaxed_in": "r²SCAN", "starting_structure": "a calculated one from the Materials Project"}, "values": {"has_imaginary_modes": false, "highest_frequency_cm-1": 362, "optical_frequencies_at_gamma_cm-1": [131, 131, 146, 146, 187, 187, 187, 209, 210, 215, 216, 227, 227, 230, 230, 230, 230, 236, 238, 244, 244, 244, 254, 254, 255, 255, 283, 286, 286, 296, 296, 355, 362], "frequencies_at_zone_boundary_cm-1": {"A": [75, 75, 75, 75, 136, 136, 177, 177, 177, 177, 195, 195, 209, 209, 229, 229, 229, 229, 233, 233, 233, 233, 254, 254, 254, 254, 254, 254, 264, 264, 292, 292, 292, 292, 357, 357], "M": [134, 134, 138, 141, 169, 174, 183, 189, 192, 195, 201, 201, 202, 219, 221, 221, 222, 222, 223, 224, 226, 231, 234, 238, 239, 243, 252, 255, 264, 276, 280, 289, 293, 305, 356, 357], "L": [141, 141, 158, 158, 164, 164, 166, 166, 197, 197, 206, 206, 207, 207, 211, 211, 223, 223, 227, 227, 232, 232, 236, 236, 239, 239, 251, 251, 271, 271, 286, 286, 299, 299, 354, 354]}, "dispersion_cm-1": {"(ζ, 0, 0)": {"ζ = 0": [0, 0, 0, 131, 131, 146, 146, 187, 187, 187, 209, 210, 215, 216, 227, 227, 230, 230, 230, 230, 236, 238, 244, 244, 244, 254, 254, 255, 255, 283, 286, 286, 296, 296, 355, 362], "ζ = 1/4*": [71, 77, 126, 146, 155, 161, 162, 183, 186, 198, 201, 203, 212, 219, 221, 224, 225, 226, 227, 229, 234, 234, 237, 243, 243, 244, 247, 248, 260, 281, 287, 288, 297, 301, 355, 361], "ζ = 1/2": [134, 134, 138, 141, 169, 174, 183, 189, 192, 195, 201, 201, 202, 219, 221, 221, 222, 222, 223, 224, 226, 231, 234, 238, 239, 243, 252, 255, 264, 276, 280, 289, 293, 305, 356, 357]}, "(ζ, ζ, 0)": {"ζ = 0": [0, 0, 0, 131, 131, 146, 146, 187, 187, 187, 209, 210, 215, 216, 227, 227, 230, 230, 230, 230, 236, 238, 244, 244, 244, 254, 254, 255, 255, 283, 286, 286, 296, 296, 355, 362], "ζ = 1/3": [145, 150, 150, 154, 171, 176, 176, 191, 192, 195, 195, 199, 199, 206, 206, 213, 221, 221, 223, 223, 229, 232, 232, 248, 248, 254, 259, 263, 264, 264, 282, 282, 296, 296, 355, 356], "ζ = 1/2": [134, 134, 138, 141, 169, 174, 183, 189, 192, 195, 201, 201, 202, 219, 221, 221, 222, 222, 223, 224, 226, 231, 234, 238, 239, 243, 252, 255, 264, 276, 280, 289, 293, 305, 356, 357]}, "(0, 0, ζ)": {"ζ = 0": [0, 0, 0, 131, 131, 146, 146, 187, 187, 187, 209, 210, 215, 216, 227, 227, 230, 230, 230, 230, 236, 238, 244, 244, 244, 254, 254, 255, 255, 283, 286, 286, 296, 296, 355, 362], "ζ = 1/4*": [38, 38, 71, 108, 108, 162, 162, 185, 185, 188, 190, 205, 209, 210, 228, 228, 230, 230, 230, 230, 240, 240, 243, 247, 254, 254, 255, 255, 256, 277, 288, 288, 295, 295, 355, 361], "ζ = 1/2": [75, 75, 75, 75, 136, 136, 177, 177, 177, 177, 195, 195, 209, 209, 229, 229, 229, 229, 233, 233, 233, 233, 254, 254, 254, 254, 254, 254, 264, 264, 292, 292, 292, 292, 357, 357]}}, "density_of_states": {"bin_width_cm-1": 20, "percent_of_modes": [0, 0, 0, 1, 1, 2, 3, 5, 8, 11, 13, 21, 13, 5, 10, 1, 0, 5, 0]}, "mean_frequency_cm-1": 224, "mean_frequency_by_element_cm-1": {"Sc": 210, "Fe": 214, "Si": 283}, "debye_temperature_of_the_mean_frequency_K": 430, "widest_gap_cm-1": 48, "branch_groups": [{"branches": 34, "range_cm-1": [0, 305], "kinetic_energy_percent": {"Fe": 52, "Sc": 35, "Si": 13}}, {"branches": 2, "range_cm-1": [353, 362], "kinetic_energy_percent": {"Si": 78, "Fe": 22}}], "zero_point_energy_meV_per_atom": 41.7, "vibrational_free_energy_meV_per_atom": {"50 K": 42, "100 K": 40, "200 K": 29, "298 K": 7, "600 K": -100, "1000 K": -301}, "vibrational_entropy_J_per_K_mol_atoms": {"50 K": 0.8, "100 K": 5.4, "200 K": 16.6, "298 K": 25.2, "600 K": 41.7, "1000 K": 54.2}, "isochoric_heat_capacity_J_per_K_mol_atoms": {"50 K": 2.7, "100 K": 11.5, "200 K": 20.0, "298 K": 22.5, "600 K": 24.3, "1000 K": 24.7}, "isochoric_specific_heat_at_298_K_J_per_g_K": 0.474, "mean_on_site_force_constant_N_per_m": {"Sc": 123, "Fe": 159, "Si": 138}, "rms_displacement_along_one_axis_at_298_K_Å": {"Sc": 0.071, "Fe": 0.064, "Si": 0.07}, "rms_displacement_along_one_axis_at_0_K_Å": {"Sc": 0.044, "Fe": 0.039, "Si": 0.048}, "rms_displacement_by_axis_at_298_K_Å": {"Sc": {"c": 0.071, "perpendicular to c": 0.071}, "Fe": {"c": 0.063, "perpendicular to c": 0.064}, "Si": {"c": 0.065, "perpendicular to c": 0.072}}}, "ground_state": {"method": "r²SCAN", "program": "dft", "energy_above_hull_meV_per_atom": 0, "magnetic_order": "antiferromagnetic"}, "notes_on_the_results": {"notes": ["The zone's boundary is listed only where a wave doubles the cell. The softest mode there has 60% of its kinetic energy on Fe and 32% on Sc, and moves the atoms mostly perpendicular to c.", "It's calculated as a metal, without LO–TO splitting, so if the real crystal has a gap, the top of each band of modes may be too low.", "The forces are those of its calculated antiferromagnetic order at 0 K."]}, "run_times": {"this_property": ["r²SCAN single point, 27 runs (spin-polarised): from 25 s (12 atoms, 648 k-points) to 6.1 min (36 atoms, 6×6×6 k-mesh) on 16 vCPUs (AMD EPYC), summing to 99 min.", "r²SCAN single point, 13 runs (72 atoms, 108 k-points, spin-polarised): 7.2 to 12 min each on 32 vCPUs, summing to 1.8 h.", "phonopy, phonon spectrum and thermal properties from given force constants (12 atoms): 2 s on 4 vCPUs (AMD EPYC).", "phonopy, phonon density of states from given force constants (12 atoms): 3 s on 4 vCPUs (AMD EPYC).", "phonopy, phonon dispersion from given force constants (12 atoms): 2 s on 4 vCPUs (AMD EPYC).", "Together these used 84 vCPU-hours."]}}